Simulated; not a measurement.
{"step": "Ge–H–Ge → Ge–Ge + H on a nearby anion, in a cell of charge +1", "site": "a vacancy of O", "place": "1.9 Å into the amorphous GeO₂ from interface 1, Ge(001) under GeO₂", "stack": "GeO₂ on Ge(001)", "series": ["the reactions of one O vacancy (at O134, a vacancy of O) in a stack of GeO₂ on Ge(001), by the reagent", "the step Ge–H–Ge → Ge–Ge + H on a nearby anion, in a cell of charge +1, at the O vacancy of amorphous GeO₂ in a stack of GeO₂ on Ge(001), by its depth at interface 1, Ge(001) under GeO₂"], "model": "The clean cell has 193 atoms and is 11.4 × 11.4 Å in the plane. It repeats 18 Å of Ge and 11 Å of amorphous GeO₂, with no vacuum. In the plane the Ge has r²SCAN's lattice constant (a = 5.677 Å). The film is one small, fully bonded network of about 3.6 g/cm³, which stands in for the glass. The channel's atoms with one, two and three bonds to O number 4, 4 and 0 at interface 1, and 1, 4 and 3 at interface 2. The cell is one of 48 networks that were annealed by switching bonds under a model of springs, with six H atoms on chosen sorts of site. The learned potential PET-MAD relaxed the lowest, and r²SCAN chose among eight for a low energy, a clean gap, a small field in the channel and a usual density. The cell was aged until 47 anneals and pushes with PET-MAD proposed nothing that r²SCAN put 0.01 eV lower. r²SCAN then relaxed its atoms and its period. A real interface has many local structures, and this is only one.", "method": "Plane-wave PAW DFT in our DFT code, with waves that fade out about a cutoff of 510 eV and end at 561, the one k-point (¼, ¼, ¼) and 0.01 eV of Gaussian smearing. A model of springs sketched routes for this step, with its possible partners and the sides from which they meet. A learned potential followed those, and proposed 4 routes. The meta-GGA r²SCAN took a single point at each one's top, and relaxed the ends of each, with all atoms free in a fixed lattice. It ran a climbing-image nudged elastic band of five inner images on 3 of them, and the one with about the lowest top is given, with a preference for the named bonds and for low ends. The screened hybrid HSE06 then relaxed that route's ends and band again. The values in the double range-separated hybrid HISS are single points on HSE06's structures. A charge's periodic images are removed by this study's own solution of Komsa and Pasquarello's model for layered dielectrics. A band edge is the bulk's in the same functional, lined up by the potential in its layer. Every functional's start, top and end were solved with a search for lower electronic states. This is one step at one site of one model, and another mechanism can be lower. The energies have no vibrations, tunnelling or temperature.", "known_errors": "Against 10 measured activation energies of H₂'s reaction with dangling bonds and of the H's loss, with zero-point terms, HSE06 was 0.35 eV off on average (16% of their size). That missed our marks, but beat predicting no change between like cases. The others' mean misses were: HISS 0.36 eV (17%), r²SCAN 0.39 eV (18%). At the Si and Ge of a channel, its barriers counted from H₂ in the gas were on average 0.33 eV too low (21%), and its energies to free an H atom 0.48 eV too high (18%). Some of the measured barriers count from H₂ dissolved in the oxide, which could move that first error by 0.1 eV (6%) either way. Those are all in Si, SiGe, SiC or SiO₂, and no other material's, passivant's or step's energy was checked. In 162 cases drawn at random, a wider search from another seed found a top over 0.1 eV lower in r²SCAN for 11, by up to 1.05 eV (65% of its barrier). In 124 cases, VASP's r²SCAN barrier on the same structures differed by 0.01 eV on average (0.9%).", "notes": ["In r²SCAN another route's end, with the products placed otherwise, lies 0.14 eV under this one's, so the barrier from there is that much higher."], "conventions": "The reaction energy is the end's less the start's. Each is this route's own local minimum, with the reactants or the products side by side, and their lowest form can lie well under it. Atoms keep their numbers in the clean stack, but for added ones and the site's own H, which follow those, and z runs across the layers. Each near atom is given in one periodic image, so a bond may cross the cell's edge. An IAO charge is an atom's charge in our DFT code's intrinsic atomic orbitals. This thin cell's gap is wider than the bulk's, so it can hold a carrier on atoms that it would leave in a thick layer.", "bonds_in_HSE06": {"broken": ["Ge97–H194", "Ge118–H194"], "formed": ["Ge97–Ge118", "O183–H194"]}, "barrier_eV": {"HSE06": 1.59, "HISS": 1.72, "r²SCAN": 1.58}, "reverse_barrier_eV": {"HSE06": 2.43, "HISS": 2.56, "r²SCAN": 2.34}, "reaction_energy_eV": {"HSE06": -0.84, "HISS": -0.83, "r²SCAN": -0.76}, "agreement_of_the_functionals": {"spread_of_the_barrier": "0.14 eV, or 9% of HSE06's barrier", "all_give_the_reaction_energy_one_sign": true}, "paths": {"HSE06": {"distance_along_it_angstrom": [0.0, 0.39, 1.96, 3.07, 4.08, 4.91, 5.92], "uncorrected_energy_eV": [0.0, 0.01, 0.34, 1.59, -0.48, -0.83, -0.87], "lengths_angstrom": {"Ge97–Ge118": [3.35, 3.34, 3.34, 2.97, 2.59, 2.51, 2.52], "Ge97–H194": [1.9, 1.88, 1.75, 1.83, 2.36, 2.55, 2.57], "Ge118–H194": [1.62, 1.62, 1.6, 1.79, 2.52, 2.83, 2.89], "O183–H194": [2.7, 2.68, 2.3, 1.37, 0.97, 0.98, 0.98]}}, "r²SCAN": {"distance_along_it_angstrom": [0.0, 1.26, 2.39, 3.52, 4.57, 5.59, 6.69], "uncorrected_energy_eV": [0.0, 0.07, 0.35, 1.58, -0.41, -0.75, -0.78], "lengths_angstrom": {"Ge97–Ge118": [3.34, 3.33, 3.35, 2.98, 2.58, 2.51, 2.52], "Ge97–H194": [1.88, 1.85, 1.75, 1.84, 2.38, 2.58, 2.59], "Ge118–H194": [1.62, 1.62, 1.6, 1.78, 2.54, 2.87, 2.9], "O183–H194": [2.69, 2.63, 2.31, 1.37, 0.97, 0.99, 0.99]}}}, "hydrogen's_vibrations_in_r²SCAN": {"moving_atoms_with_all_others_held": ["H194"], "harmonic_modes_per_cm": {"start": [697, 860, 1636], "top": ["1239i", 637, 1434], "end": [524, 1161, 3271]}, "zero_point_energy_to_add_eV": {"barrier": {"H": -0.07, "D": -0.049}, "reverse_barrier": {"H": -0.179, "D": -0.126}, "reaction_energy": {"H": 0.109, "D": 0.077}}}, "rates": {"about": "Estimates as (kT/h) exp(−barrier/kT), with any zero-point term above, and with no entropy or tunnelling. They are for atoms that already lie as at that end, so the supply of a reactant isn't in them. A barrier under 0.15 eV has none, nor has a path with no top between its ends, or an end that is held or that lies over a dip. The isotope ratio is from the harmonic partition functions of the modes above. An error of 0.1 eV is a factor of 18 at 125 °C, and of 6 at 400 °C.", "forward at 125 °C": {"log10_per_second": {"HSE06": -6.3, "HISS": -8.0, "r²SCAN": -6.2}, "spread_in_decades": 1.8, "rate_over_that_with_D_for_every_moving_H": 1.9}, "forward at 400 °C": {"log10_per_second": {"HSE06": 1.8, "HISS": 0.8, "r²SCAN": 1.8}, "spread_in_decades": 1.0, "rate_over_that_with_D_for_every_moving_H": 1.6}, "reverse at 125 °C": {"log10_per_second": {"HSE06": -15.6, "HISS": -17.2, "r²SCAN": -14.4}, "spread_in_decades": 2.8, "rate_over_that_with_D_for_every_moving_H": 4.8}, "reverse at 400 °C": {"log10_per_second": {"HSE06": -3.7, "HISS": -4.7, "r²SCAN": -3.0}, "spread_in_decades": 1.7, "rate_over_that_with_D_for_every_moving_H": 2.6}}, "electrons_in_HSE06": {"gap of Ge, eV": 0.67, "start": {"iao_charges": {"H194": -0.16, "Ge118": 1.52, "Ge97": 0.71, "O183": -0.79}, "localised orbitals over the valence edge of Ge": [{"eV": 0.63, "spin": "both", "filling": 0.0, "largest_shares": {"Ge97": 0.2, "H194": 0.11, "Ge118": 0.07, "Ge92": 0.06}}]}, "top": {"iao_charges": {"H194": 0.17, "Ge118": 1.33, "Ge97": 0.55, "O183": -0.79}, "localised orbitals over the valence edge of Ge": [{"eV": 0.62, "spin": "both", "filling": 0.0, "largest_shares": {"Ge97": 0.26, "H194": 0.08, "Ge92": 0.06, "Ge84": 0.05}}]}, "end": {"iao_charges": {"H194": 0.41, "Ge118": 1.32, "Ge97": 0.34, "O183": -0.71}}}, "ends_in_HSE06": {"start": [{"atom": "H194", "bonds_angstrom": {"Ge118": 1.616, "Ge97": 1.897}, "bond_angles_degrees": [144.9]}, {"atom": "Ge118", "bonds_angstrom": {"H194": 1.616, "O172": 1.721, "O135": 1.723, "O139": 1.729}, "bond_angles_degrees": [102.3, 104.5, 108.5, 112.5, 113.7, 114.2]}, {"atom": "Ge97", "bonds_angstrom": {"O183": 1.75, "H194": 1.897, "Ge93": 2.454, "Ge92": 2.461}, "bond_angles_degrees": [92.9, 95.6, 107.7, 113.3, 119.2, 120.9]}, {"atom": "O183", "bonds_angstrom": {"Ge97": 1.75, "Ge121": 1.763}, "bond_angles_degrees": [136.8]}], "end": [{"atom": "H194", "bonds_angstrom": {"O183": 0.983}}, {"atom": "Ge118", "bonds_angstrom": {"O135": 1.741, "O172": 1.754, "O139": 1.76, "Ge97": 2.519}, "bond_angles_degrees": [99.5, 104.7, 107.2, 108.2, 108.6, 127.1]}, {"atom": "Ge97", "bonds_angstrom": {"O183": 2.038, "Ge93": 2.465, "Ge92": 2.493, "Ge118": 2.519}, "bond_angles_degrees": [89.3, 101.3, 110.2, 110.9, 115.7, 127.2]}, {"atom": "O183", "bonds_angstrom": {"H194": 0.983, "Ge121": 1.855, "Ge97": 2.038}, "bond_angles_degrees": [103.0, 111.9, 144.3]}]}, "near_atoms_in_HSE06_angstrom": {"start": {"H194": [-0.91, 1.16, -0.67], "O183": [0.6, -1.09, -0.51], "Ge118": [-0.96, 1.73, 0.84], "Ge97": [-0.19, -0.19, -1.79], "O172": [-1.38, 0.33, 1.75], "O139": [0.65, 2.29, 1.14], "O186": [0.75, -1.47, 2.5], "Ge121": [1.42, -2.63, -0.35], "O135": [-2.12, 2.99, 0.91], "Ge124": [-0.5, -0.37, 3.09], "Ge93": [1.05, 1.43, -3.15], "H98": [1.93, 2.22, -2.19], "Ge92": [-2.09, -1.41, -2.8], "O185": [3.0, -2.37, 0.37], "O167": [0.63, -3.69, 0.8], "O141": [-3.85, -0.03, -0.38], "O150": [3.45, -0.99, -1.87], "O145": [-2.85, -2.33, -1.45], "O181": [1.45, -3.37, -1.92], "O151": [0.1, 1.01, 3.96], "Ge112": [1.62, 3.46, 2.02], "Ge122": [4.24, -1.41, -0.38], "Ge125": [1.17, -2.68, 3.73], "Ge115": [-2.36, 4.44, -0.05], "Ge84": [-0.69, -2.76, -4.45], "O158": [-2.29, 3.88, -1.7]}, "top, those over 0.1 Å from the start": {"H194": [0.0, 0.0, 0.0], "Ge118": [-0.74, 1.46, 0.72], "Ge97": [-0.34, -0.06, -1.79], "O172": [-1.4, 0.39, 1.93], "O139": [0.73, 2.25, 1.22], "O135": [-1.97, 2.59, 0.28], "Ge124": [-0.51, -0.38, 3.21], "Ge93": [0.97, 1.5, -3.15], "H98": [1.84, 2.28, -2.18], "O151": [0.13, 0.97, 4.11], "Ge112": [1.73, 3.42, 2.04], "Ge115": [-2.21, 4.28, -0.11], "O158": [-2.65, 4.24, -1.79]}, "end, those over 0.1 Å from the start": {"H194": [0.4, -1.08, 0.63], "O183": [0.58, -1.21, -0.33], "Ge118": [-0.88, 1.51, 0.58], "Ge97": [-0.41, 0.15, -1.48], "O172": [-1.34, 0.23, 1.68], "O139": [0.7, 2.1, 1.1], "Ge121": [1.53, -2.8, -0.35], "O135": [-2.02, 2.81, 0.74], "Ge92": [-2.0, -1.31, -2.72], "O167": [0.69, -3.8, 0.8], "Ge112": [1.62, 3.31, 1.95], "Ge115": [-2.33, 4.32, -0.09]}}, "other_routes_in_r²SCAN": ["Its top lies 0.05 eV over the given one's.", "Its top lies 0.14 eV over the given one's."], "run_times": ["r²SCAN relaxation in our DFT code (193 atoms): 119 s on 16 vCPUs (AMD EPYC).", "r²SCAN single point with a search for lower states in our DFT code, 4 runs (193 atoms): 152 to 183 s each on 16 vCPUs (AMD EPYC).", "sketches of the reaction's routes from a model of springs: 5 s on 2 vCPUs (AMD EPYC).", "searches for saddles and their ends with a learned potential, and not DFT (193 atoms): 17 s on one shared H100.", "r²SCAN single point in our DFT code, 4 runs (193 atoms): 45 to 144 s each on 16 vCPUs (AMD EPYC, Intel Xeon).", "r²SCAN relaxation of a reaction's end in our DFT code, 8 runs (193 atoms): 130 to 933 s each on 16 vCPUs (AMD EPYC, Intel Xeon).", "r²SCAN elastic band in our DFT code, 3 runs (193 atoms): 490 to 707 s each on 32 vCPUs (AMD EPYC).", "HSE06 relaxation in our DFT code (193 atoms): 317 s on 32 vCPUs (AMD EPYC).", "HSE06 single point with a search for lower states in our DFT code (193 atoms): 48 s on one H200.", "HSE06 relaxation of a reaction's end in our DFT code, 2 runs (193 atoms): 221 to 492 s each on 32 vCPUs (AMD EPYC, AMD EPYC 9755).", "HSE06 elastic band in our DFT code (193 atoms): 4,528 s on 32 vCPUs (AMD EPYC 9755).", "HSE06 single point with a search for lower states in our DFT code, 3 runs (193 atoms): 1,180 to 1,579 s each on 32 vCPUs (AMD EPYC, Intel Xeon).", "HISS single point with a search for lower states in our DFT code, 3 runs (193 atoms): 878 to 1,184 s each on 32 vCPUs (AMD EPYC).", "HISS single point with a search for lower states in our DFT code (193 atoms): 60 s on one H200.", "r²SCAN displacements of hydrogen in our DFT code, 3 runs (193 atoms): 227 to 362 s each on 16 vCPUs (AMD EPYC, Intel Xeon)."]}